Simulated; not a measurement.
{"formula": "Zr4Co3Ir", "space_group": "Pmmm", "property": "magnetic ground state among collinear orders", "method": {"name": "r²SCAN", "program": "dft", "known_error": "On metals of V to Ni other than oxides and halides in our tests, it told rightly whether a magnet has a net moment or is an antiferromagnet in 82 of 96, made strong magnets' net moments 14% too large on average, and gave moments to 13 of 22 that have no magnetic order. Its competing phases and elements may have used any of our builds. Put on one zero, their energies agreed within 0.13 meV per atom in nine of ten, but about one magnetic run in fifty ended in another state."}, "notes": ["The moments are spins alone, and a site's is that within a sphere whose radius is about 0.4 of its atom's shortest bond.", "A label such as Zr1 counts that element's sites, in the structure's order.", "The values with spin–orbit coupling rest on a further run, with no atom moved and the spins started along c. All the others leave it out.", "The polarisation is averaged over about 0.1 eV.", "Moments that are too large can reverse the polarisation's sign, as they do in iron.", "In our tests r²SCAN made most magnetic metals' net moments too large, a few by over half. A weak moment can be several times too large, and even a large one may not be real."], "caution": "Some of these results are doubtful; see the notes after them.", "structure": {"cell": {"a": 3.244, "b": 4.567, "c": 9.14}, "sites": [["Zr", "1a", 0, 0, 0], ["Zr", "1c", 0, 0, 0.5], ["Zr", "2r", 0, 0.5, 0.2443], ["Co", "1f", 0.5, 0.5, 0], ["Co", "2s", 0.5, 0, 0.2491], ["Ir", "1h", 0.5, 0.5, 0.5]], "relaxed_in": "r²SCAN", "starting_structure": "a calculated one from the Alexandria database"}, "values": {"magnetic_order": "ferromagnetic", "kind_of_order_is_decided_in_this_method": true, "net_moment_μB_per_formula_unit": 3.75, "magnetisation_T": 0.32, "site_moments_μB": {"Zr1": -0.16, "Zr2": -0.06, "Zr3": -0.12, "Co1": 1.55, "Co2": 1.6, "Ir": 0.21}, "spin_polarisation_at_fermi_level_percent": 54, "with_spin_orbit": {"sizes_of_spin_moments_μB": {"Zr": {"from": 0.05, "to": 0.17}, "Co": 1.59, "Ir": 0.23}, "net_spin_moment_μB_per_formula_unit": 3.81}, "without_it_on_the_same_k_points": {"sizes_of_spin_moments_μB": {"Zr": {"from": 0.06, "to": 0.17}, "Co": 1.59, "Ir": 0.24}, "net_spin_moment_μB_per_formula_unit": 3.83}, "list_of_orders": [{"order": "parallel spins", "energy_meV_per_magnetic_atom": 0}, {"order": "spins opposed in none of the Co1–Co2 pairs at 3.22 Å, none of the Co2–Co2 pairs at 4.56 Å and all at 4.59 Å", "energy_meV_per_magnetic_atom": 23}, {"order": "spins opposed in half of the Co1–Co2 pairs at 3.22 Å, 2/3 of the Co2–Co2 pairs at 4.56 Å and all at 4.59 Å", "energy_meV_per_magnetic_atom": 51}, {"order": "spins opposed in all of the Co1–Co2 pairs at 3.22 Å, none of the Co2–Co2 pairs at 4.56 Å and none at 4.59 Å", "energy_meV_per_magnetic_atom": 67}]}, "ground_state": {"method": "r²SCAN", "program": "dft", "energy_above_hull_meV_per_atom": 0}, "notes_on_the_results": {"notes": ["By their coarse meshes of k-points, the list's energies can be several meV off.", "This is the lowest state found from 17 collinear starts. The list's distances and energies, per Co, are from rougher runs with fewer k-points, on the structure relaxed from parallel spins. With the two compared states relaxed and with the full k-points, the best other state lies 25 meV per Co higher. The list leaves out further states, from +56 up."]}}